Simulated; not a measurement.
{"subject": "Diffusion of C along the coincidence interface of Ir(111) with N-terminated TiN(111)", "series": ["Solutes and the host's own atoms diffusing along the coincidence interface of Ir(111) with N-terminated TiN(111), in which the moving element changes", "Diffusion of C along interfaces of Ir (fcc), in which the liner or cap changes"], "method": "Plane-wave PAW r²SCAN, at a cutoff of 570 eV, with no spin–orbit coupling, zero-point energy, tunnelling or entropy. The periodic cell has 184 sites and one defect, 10.9 Å from its images. Its size is fixed, as are the atoms at its second interface, 12.8 Å away through the Ir and 9.0 Å on the other side. The perfect crystal's cell has 108 sites, and meshes that are about as dense. A learned potential proposed the defect's forms and the hops between them, some of several atoms at once, from 4.5 Å into the Ir, where heights are negative, to 1.0 Å beyond the interface. The guest wasn't tried on the sites of the TiN or inside that, where it may lie lower. An optimiser of ours then relaxed on r²SCAN's forces the forms that might be lowest, and the forms and saddles of the lowest routes, aiming at 0.03 eV/Å, on 4 k-points and with a Gaussian smearing of 0.25 eV. Those runs had no spin. Hops in which atoms pass from site to site in a ring round the cell were left out. Each relaxed hop was traced from end to end, in steps that move no atom by more than about 1 Å, so a short one may have no points but its ends and its top. No frequencies were calculated. Each energy is a single point on 25 k-points, with a search for lower electronic states, extrapolated from a smearing of 0.15 eV. There the program solves a few k-points and interpolates to the rest, and the search's trials take a coarser mesh. The other methods are such single points on r²SCAN's deciding structures, on 25 k-points, scaled to their own volume of Ir: PBEsol (480 eV, lengths × 0.9959) and RPBE (480 eV, lengths × 1.011). Lengths, charges and moments are r²SCAN's. A route is a chain of hops that carries C on without end, at least partly along the named direction, and its migration barrier is its highest point over that defect's lowest form. Each activation energy counts from the lowest state in its own cell, so where the interface binds the mover it can have a higher one than the crystal and still carry more. An activation energy adds the cost of forming that defect from the lowest state of C in the same cell, with the host's atoms taken from or given to the perfect crystal. C was made to travel only as an interstitial.", "known_errors": "In random cases without a gap, a second search, twice as hard and on another potential, changed the easiest direction's value by 0.03 eV on average (2% of the mean value), and by over 0.1 eV in 4 of 32, and the other direction's by 0.02 eV on average (1% of the mean value), and by over 0.1 eV in 3 of 32. In tests, mostly of metals' grain boundaries, a new search in a cell of about twice the area changed the easiest direction's value by 0.15 eV on average (8% of the mean value), and by over 0.1 eV in 7 of 12, and the other direction's by 0.13 eV on average (6% of the mean value), and by over 0.1 eV in 3 of 11. One ordered boundary or interface at 0 K isn't a real one, which is more disordered and has many routes.", "lab_check": "This sort missed its lab check, of activation energies along wires' interfaces. Differences between liners or caps were off by 0.39 eV, or 128% of their measured size. Real liners and caps are often amorphous, and ours are crystals.", "clean_interface": {"method": "r²SCAN", "surface_cells_of_wire_and_partner": [16, 13], "angle_between_their_shortest_lattice_vectors_deg": 13.9, "wire_strain_percent": 0, "partner_principal_strains_percent": [0.8, 0.8], "wire_thickness_A": 12.8, "partner_thickness_A": 8.9, "wire_atoms_in_a_full_layer": 16, "wire_atoms_added_at_the_interface": -3, "wires_outer_layers": [{"atoms": 13, "spacing_from_the_partners_first_layer_A": 1.87}], "pairs_across_the_interface": {"Ir-N": {"shortest_A": 1.98, "within_2.54_A": {"pairs_per_nm2": 12.7, "mean_A": 2.0}}, "Ir-Ti": {"shortest_A": 2.95, "within_3.61_A": {"pairs_per_nm2": 29.3, "mean_A": 3.27}}}, "work_of_separation_J_m2": 2.52, "parted_face": "The faces keep the interface's own arrangement or number of atoms, so they aren't both perfect.", "work_of_adhesion_against_a_perfect_face_J_m2": 1.86, "work_of_parting_one_layer_within_the_wire_J_m2": 4.74, "found_by": "learned potentials' searches over translations and the number of the wire's atoms, with the lowest forms relaxed in r²SCAN. The orientation and termination were chosen, and the interface was kept sharp."}, "in_the_perfect_crystal": [{"defect": "C on a site", "searched": {"PET-MAD": {"starts": 5, "forms": 1}, "r²SCAN": {"forms": 1}}, "forms": [{"form": "A", "C": {"neighbours_A": {"Ir": [1.99, 1.99, 1.99, 1.99, 2.05]}, "next_atom_beyond_those_A": 3.32, "Voronoi_volume_A3": 11.3, "from_the_nearest_Ir_site_A": 1.87, "Bader_charge_e": -0.59}, "over_the_lowest_form_eV": {"r²SCAN": 0.0}}], "lowest_form_over_the_lowest_state_of_C_here_eV": {"r²SCAN": 0.56, "PBEsol": 0.84, "RPBE": 0.58}}, {"defect": "C as an interstitial", "searched": {"PET-MAD": {"starts": 23, "forms": 2, "paths": 8}, "r²SCAN": {"forms": 2, "paths": 1}}, "forms": [{"form": "A", "C": {"neighbours_A": {"Ir": [2.03, 2.03, 2.03, 2.03, 2.03, 2.03]}, "next_atom_beyond_those_A": 3.37, "Voronoi_volume_A3": 8.4, "Bader_charge_e": -0.67}, "over_the_lowest_form_eV": {"r²SCAN": 0.0}}, {"form": "B", "C": {"neighbours_A": {"Ir": [1.9, 1.9, 1.9, 1.9]}, "next_atom_beyond_those_A": 3.2, "Voronoi_volume_A3": 10.2, "Bader_charge_e": -0.52}, "over_the_lowest_form_eV": {"r²SCAN": 0.63}}], "lowest_form_over_the_lowest_state_of_C_here_eV": {"r²SCAN": 0.0, "PBEsol": 0.0, "RPBE": 0.0}, "main_hops": [{"hop": 1, "between_forms": ["A", "B"], "atoms_that_move_A": [["C", 1.66]], "C_at_the_top": {"neighbours_A": {"Ir": [1.85, 1.85, 1.85]}, "next_atom_beyond_those_A": 2.44, "Voronoi_volume_A3": 9.5, "Bader_charge_e": -0.49}, "top_over_its_two_ends_eV": {"r²SCAN": [1.55, 0.92]}, "top_over_the_lowest_form_eV": {"r²SCAN": 1.55}}], "lowest_route_in_any_direction": {"hops_in_a_repeat": 2, "repeat_A": 2.72, "highest_hop": 1, "migration_barrier_eV": {"r²SCAN": 1.55, "PBEsol": 1.73, "RPBE": 1.49}}}], "at_the_interface": [{"defect": "C on a site", "searched": {"PET-MAD": {"starts": 45, "forms": 31}, "r²SCAN": {"forms": 5}}, "forms": [{"form": "A", "C": {"height_A": -0.66, "neighbours_A": {"N": [1.23], "Ir": [1.83]}, "next_atom_beyond_those_A": 3.15, "Voronoi_volume_A3": 15.4, "from_the_nearest_Ir_site_A": 1.22, "Bader_charge_e": 0.72}, "over_the_lowest_form_eV": {"r²SCAN": 0.0}}], "lowest_form_over_the_lowest_state_of_C_here_eV": {"r²SCAN": 0.0, "PBEsol": 0.0, "RPBE": 0.0}}, {"defect": "C as an interstitial", "searched": {"PET-MAD": {"starts": 224, "forms": 156, "paths": 1193}, "r²SCAN": {"forms": 41, "paths": 18, "further_tops_looked_at": 10}}, "forms": [{"form": "A", "C": {"height_A": -0.23, "neighbours_A": {"N": [1.31]}, "next_atom_beyond_those_A": 1.91, "Voronoi_volume_A3": 11.4, "Bader_charge_e": 0.39}, "over_the_lowest_form_eV": {"r²SCAN": 0.0}}, {"form": "B", "C": {"height_A": -1.36, "neighbours_A": {"Ir": [1.89, 1.93, 1.97]}, "next_atom_beyond_those_A": 2.59, "Voronoi_volume_A3": 13.7, "Bader_charge_e": -0.34}, "over_the_lowest_form_eV": {"r²SCAN": 0.07}}, {"form": "C", "C": {"height_A": -1.22, "neighbours_A": {"Ir": [1.92, 1.96, 1.97, 2.01]}, "next_atom_beyond_those_A": 2.56, "Voronoi_volume_A3": 9.9, "Bader_charge_e": -0.45}, "over_the_lowest_form_eV": {"r²SCAN": 0.11}}, {"form": "D", "C": {"height_A": -1.37, "neighbours_A": {"Ir": [1.89, 1.93, 1.98]}, "next_atom_beyond_those_A": 2.59, "Voronoi_volume_A3": 13.7, "Bader_charge_e": -0.35}, "atoms_between_sites": ["C", "Ir"], "host_atoms_well_off_their_sites": 1, "over_the_lowest_form_eV": {"r²SCAN": 0.14}}, {"form": "E", "C": {"height_A": -1.28, "neighbours_A": {"Ir": [1.95, 1.98, 1.98, 1.99]}, "next_atom_beyond_those_A": 2.64, "Voronoi_volume_A3": 11.5, "Bader_charge_e": -0.45}, "over_the_lowest_form_eV": {"r²SCAN": 0.19}}, {"form": "F", "C": {"height_A": -1.22, "neighbours_A": {"Ir": [1.92, 1.95, 1.96, 2.01]}, "next_atom_beyond_those_A": 2.58, "Voronoi_volume_A3": 9.9, "Bader_charge_e": -0.46}, "atoms_between_sites": ["C", "Ir"], "host_atoms_well_off_their_sites": 1, "over_the_lowest_form_eV": {"r²SCAN": 0.24}}, {"form": "G", "C": {"height_A": -1.28, "neighbours_A": {"Ir": [1.97, 1.98, 1.99, 1.99]}, "next_atom_beyond_those_A": 2.66, "Voronoi_volume_A3": 11.5, "Bader_charge_e": -0.46}, "atoms_between_sites": ["C", "Ir"], "host_atoms_well_off_their_sites": 1, "over_the_lowest_form_eV": {"r²SCAN": 0.26}}, {"form": "H", "C": {"height_A": -1.35, "neighbours_A": {"Ir": [1.89, 1.98, 2.02, 2.08]}, "next_atom_beyond_those_A": 2.47, "Voronoi_volume_A3": 10.8, "Bader_charge_e": -0.44}, "atoms_between_sites": ["C", "Ir", "Ir"], "host_atoms_well_off_their_sites": 2, "over_the_lowest_form_eV": {"r²SCAN": 0.56}}, {"form": "I", "C": {"height_A": -1.28, "neighbours_A": {"Ir": [1.9, 1.99, 2.0, 2.05]}, "next_atom_beyond_those_A": 2.67, "Voronoi_volume_A3": 11.1, "Bader_charge_e": -0.43}, "atoms_between_sites": ["C", "Ir", "Ir", "Ir"], "host_atoms_well_off_their_sites": 3, "over_the_lowest_form_eV": {"r²SCAN": 0.59}}, {"form": "J", "C": {"height_A": -1.21, "neighbours_A": {"Ir": [1.89, 1.95, 1.98, 2.02]}, "next_atom_beyond_those_A": 2.56, "Voronoi_volume_A3": 9.9, "Bader_charge_e": -0.45}, "atoms_between_sites": ["C", "Ir", "Ir"], "host_atoms_well_off_their_sites": 2, "over_the_lowest_form_eV": {"r²SCAN": 0.6}}], "lowest_form_over_the_lowest_state_of_C_here_eV": {"r²SCAN": 0.41, "PBEsol": 0.23, "RPBE": 0.49}, "main_hops": [{"hop": 1, "between_forms": ["D", "F"], "atoms_that_move_A": [["C", 2.16], ["Ir", 1.77]], "C_at_the_top": {"height_A": -1.36, "neighbours_A": {"Ir": [1.84, 1.93, 1.96]}, "next_atom_beyond_those_A": 2.68, "Voronoi_volume_A3": 11.6, "Bader_charge_e": -0.39}, "top_over_its_two_ends_eV": {"r²SCAN": [0.91, 0.81]}, "top_over_the_lowest_form_eV": {"r²SCAN": 1.04}}, {"hop": 2, "between_forms": ["G", "E"], "atoms_that_move_A": [["Ir", 1.91]], "Ir_at_the_top": {"height_A": -0.9, "neighbours_A": {"N": [1.93]}, "next_atom_beyond_those_A": 2.43, "Voronoi_volume_A3": 17.1, "Bader_charge_e": 0.27}, "top_over_its_two_ends_eV": {"r²SCAN": [0.79, 0.86]}, "top_over_the_lowest_form_eV": {"r²SCAN": 1.05}}, {"hop": 3, "between_forms": ["J", "I"], "atoms_that_move_A": [["C", 1.61]], "C_at_the_top": {"height_A": -1.38, "neighbours_A": {"Ir": [1.86, 1.92, 1.97]}, "next_atom_beyond_those_A": 2.6, "Voronoi_volume_A3": 11.0, "Bader_charge_e": -0.38}, "top_over_its_two_ends_eV": {"r²SCAN": [0.49, 0.5]}, "top_over_the_lowest_form_eV": {"r²SCAN": 1.09}}, {"hop": 4, "between_forms": ["I", "H"], "atoms_that_move_A": [["Ir", 1.63]], "Ir_at_the_top": {"height_A": -0.9, "neighbours_A": {"N": [1.95]}, "next_atom_beyond_those_A": 2.48, "Voronoi_volume_A3": 16.3, "Bader_charge_e": 0.22}, "top_over_its_two_ends_eV": {"r²SCAN": [0.54, 0.58]}, "top_over_the_lowest_form_eV": {"r²SCAN": 1.13}}], "lowest_route_along_[-101]": {"hops_in_a_repeat": 15, "repeat_A": {"[-101]": 5.44, "[1-21]": 9.42}, "highest_hop": 4, "migration_barrier_eV": {"r²SCAN": 1.13, "PBEsol": 1.37, "RPBE": 1.11}}, "lowest_route_along_[1-21]": {"hops_in_a_repeat": 15, "repeat_A": {"[-101]": 5.44, "[1-21]": 9.42}, "highest_hop": 4, "migration_barrier_eV": {"r²SCAN": 1.13, "PBEsol": 1.37, "RPBE": 1.11}}}], "result": {"in the perfect crystal": {"carried_in_r²SCAN_by": "C as an interstitial", "activation_energy_eV": {"r²SCAN": 1.55, "PBEsol": 1.73, "RPBE": 1.49}}, "along [-101]": {"carried_in_r²SCAN_by": "C as an interstitial", "activation_energy_eV": {"r²SCAN": 1.54, "PBEsol": 1.6, "RPBE": 1.6}}, "along [1-21]": {"carried_in_r²SCAN_by": "C as an interstitial", "activation_energy_eV": {"r²SCAN": 1.54, "PBEsol": 1.6, "RPBE": 1.6}}, "segregation_energy_eV_negative_if_bound": {"r²SCAN": -2.03, "PBEsol": -1.83, "RPBE": -1.95}, "easiest_top_over_the_lowest_state_in_the_perfect_crystal_eV": {"r²SCAN": -0.49, "PBEsol": -0.23, "RPBE": -0.35}, "easiest_direction_less_the_perfect_crystal_eV": {"r²SCAN": -0.01, "PBEsol": -0.13, "RPBE": 0.11}, "agreement": "The methods disagree on the sign. In PBEsol the activation energy is lower along the interface. In RPBE the activation energy is higher along the interface. In r²SCAN the difference is within 0.05 eV of zero. They span 0.24 eV, or 185% of the largest.", "with_the_segregation_energy_counted": {"about": "That difference plus the segregation energy is the change in the activation energy of the flux of C, while it's dilute and in equilibrium with the perfect crystal. A strongly bound one soon fills its sites, and then gains less.", "easiest_direction_less_the_perfect_crystal_eV": {"r²SCAN": -2.04, "PBEsol": -1.96, "RPBE": -1.84}, "agreement": "The methods agree on the sign. In r²SCAN, PBEsol and RPBE that flux has a lower activation energy along the interface. They span 0.20 eV, or 10% of the largest."}, "log10_rates": {"about": "The common logarithm of (kT/h) exp(−E/kT), per second, with that activation energy as E. The prefactor is assumed, and entropies and correlation are left out, so it may be off by a few powers of ten.", "at_100_C": {"easiest direction": {"r²SCAN": -7.9, "PBEsol": -8.7, "RPBE": -8.7, "spread": 0.8}, "perfect crystal": {"r²SCAN": -8.0, "PBEsol": -10.5, "RPBE": -7.2, "spread": 3.3}}, "at_400_C": {"easiest direction": {"r²SCAN": 1.6, "PBEsol": 1.2, "RPBE": 1.2, "spread": 0.4}, "perfect crystal": {"r²SCAN": 1.5, "PBEsol": 0.2, "RPBE": 2.0, "spread": 1.8}}}}, "structures": {"of": "C as an interstitial, at the interface, relaxed in r²SCAN", "cell_A": [[10.8748, 0.0, 0.0], [-5.4374, 9.4178, 0.0], [0.0246, 1.0838, 21.7513]], "interface_at_z_A": 10.88, "symbols": "Ir Ir Ir Ir Ir Ir Ir Ir Ir Ir Ir Ir Ir Ir Ir Ir Ti Ti Ti Ti Ti Ti Ti Ti Ti Ti Ti Ti Ti N N N N N N N N N N N N N Ir Ir Ir Ir Ir Ir Ir Ir Ir Ir Ir Ir Ir Ir Ir Ir Ir Ir Ir Ir Ir Ir Ir Ir Ir Ir Ir Ir Ir Ir Ir Ir Ir Ir Ir Ir Ir Ir Ir Ir Ir Ir Ir Ir Ir Ir Ir Ir Ir Ir Ir Ir Ir Ir Ir Ir Ir Ir Ir Ir Ir Ir Ir Ir Ir Ir Ir Ir Ir Ir Ir Ir Ir Ir Ir Ir Ir N N N N N N N N N N N N N Ti Ti Ti Ti Ti Ti Ti Ti Ti Ti Ti Ti Ti N N N N N N N N N N N N N Ti Ti Ti Ti Ti Ti Ti Ti Ti Ti Ti Ti Ti N N N N N N N N N N N N N C", "lowest_form_A": [[5.29, 10.16, 20.67], [9.23, 3.09, 20.64], [7.95, 5.56, 20.82], [6.76, 7.88, 20.67], [-2.85, 10.26, 20.67], [1.11, 3.15, 20.68], [-0.32, 5.43, 20.66], [-1.41, 7.91, 20.64], [-0.14, 10.37, 20.66], [3.84, 3.27, 20.67], [2.39, 5.57, 20.67], [1.18, 7.92, 20.71], [2.51, 10.25, 20.71], [6.53, 3.37, 20.66], [5.17, 5.69, 20.64], [3.86, 7.93, 20.71], [-1.74, 6.81, 17.89], [-3.87, 8.96, 17.81], [6.26, 5.95, 17.87], [-0.41, 1.74, 17.83], [4.16, 8.18, 17.8], [3.39, 5.27, 17.8], [8.43, 3.88, 17.87], [7.55, 0.94, 17.8], [1.25, 7.51, 17.8], [0.48, 4.67, 17.81], [5.47, 3.04, 17.79], [-0.9, 9.64, 17.83], [2.5, 2.42, 17.76], [-3.46, 7.29, 18.78], [5.38, 9.48, 18.75], [4.62, 6.47, 18.8], [8.8, 2.2, 18.81], [2.51, 8.69, 18.97], [1.76, 5.81, 18.75], [6.7, 4.22, 18.77], [5.82, 1.37, 18.75], [-0.46, 7.97, 18.8], [-1.16, 5.14, 18.77], [3.79, 3.55, 18.68], [-2.59, 10.16, 18.69], [0.88, 2.96, 18.69], [-4.25, 8.41, 1.11], [-0.22, 1.31, 1.11], [-1.59, 3.65, 1.14], [-2.88, 6.07, 1.15], [-1.55, 8.42, 1.12], [2.5, 1.35, 1.1], [1.12, 3.67, 1.11], [-0.19, 6.03, 1.11], [1.14, 8.41, 1.14], [5.2, 1.38, 1.1], [3.84, 3.71, 1.11], [2.5, 6.04, 1.14], [3.88, 8.4, 1.13], [7.9, 1.32, 1.1], [6.54, 3.73, 1.14], [5.23, 6.08, 1.1], [-2.92, 7.63, 3.34], [1.14, 0.57, 3.32], [-0.22, 2.92, 3.33], [-1.57, 5.27, 3.35], [-0.2, 7.63, 3.35], [3.86, 0.57, 3.34], [2.5, 2.92, 3.33], [1.16, 5.27, 3.33], [2.52, 7.63, 3.32], [6.59, 0.56, 3.32], [5.24, 2.92, 3.34], [3.88, 5.29, 3.33], [5.24, 7.63, 3.32], [9.3, 0.56, 3.32], [7.94, 2.91, 3.32], [6.6, 5.28, 3.32], [-1.55, 6.85, 5.54], [-2.93, 9.21, 5.55], [1.17, 2.15, 5.55], [-0.18, 4.5, 5.55], [1.17, 6.85, 5.56], [-0.21, 9.21, 5.55], [3.89, 2.15, 5.54], [2.53, 4.51, 5.54], [3.9, 6.84, 5.56], [2.51, 9.2, 5.55], [6.6, 2.13, 5.55], [5.25, 4.48, 5.53], [6.6, 6.86, 5.54], [5.23, 9.21, 5.56], [9.32, 2.14, 5.55], [7.97, 4.49, 5.56], [-0.18, 6.09, 7.76], [-1.59, 8.42, 7.76], [2.55, 1.42, 7.73], [1.23, 3.78, 7.76], [2.58, 6.1, 7.79], [1.15, 8.45, 7.77], [5.22, 1.38, 7.77], [3.93, 3.74, 7.74], [5.29, 5.98, 7.73], [3.89, 8.41, 7.77], [7.97, 1.33, 7.77], [6.62, 3.66, 7.78], [-2.9, 6.04, 7.76], [-4.3, 8.42, 7.76], [-0.21, 1.36, 7.76], [-1.53, 3.69, 7.76], [1.25, 5.42, 9.92], [-0.26, 7.71, 9.93], [3.77, 0.59, 9.94], [2.75, 3.12, 9.91], [2.48, 7.87, 9.94], [6.46, 0.72, 9.94], [6.72, 5.07, 9.92], [4.99, 7.2, 9.98], [-4.24, 10.16, 9.84], [8.2, 2.72, 9.95], [-1.5, 5.24, 9.93], [-3.01, 7.55, 9.93], [-0.0, 3.02, 9.94], [8.72, 2.13, 11.8], [6.63, 4.39, 11.79], [5.88, 1.39, 11.76], [4.58, 6.52, 11.83], [3.69, 3.58, 11.66], [2.86, 0.67, 11.79], [2.54, 8.66, 11.79], [1.62, 5.74, 11.86], [0.73, 2.82, 11.82], [5.33, 9.37, 11.88], [-0.4, 7.91, 11.9], [-1.32, 5.08, 11.91], [-3.37, 7.26, 11.89], [-0.91, 3.34, 12.77], [7.88, 5.56, 12.81], [7.05, 2.68, 12.69], [5.84, 7.64, 12.89], [4.9, 4.78, 12.66], [4.18, 1.88, 12.61], [3.67, 9.91, 12.89], [2.89, 6.97, 12.75], [2.03, 4.03, 12.68], [1.26, 1.2, 12.88], [0.86, 9.14, 12.78], [-0.03, 6.22, 12.81], [-2.08, 8.42, 12.77], [8.33, 3.85, 14.11], [6.25, 6.01, 14.13], [5.4, 3.11, 14.04], [4.15, 8.18, 14.13], [3.33, 5.28, 14.07], [2.49, 2.4, 14.05], [7.48, 0.94, 14.09], [1.24, 7.47, 14.12], [0.39, 4.57, 14.12], [-0.46, 1.68, 14.1], [-0.87, 9.64, 14.08], [-1.7, 6.75, 14.15], [-3.8, 8.91, 14.13], [-1.29, 5.07, 15.33], [-3.37, 7.26, 15.33], [6.66, 4.34, 15.3], [5.38, 9.43, 15.32], [4.59, 6.52, 15.31], [3.74, 3.58, 15.21], [8.73, 2.15, 15.3], [2.5, 8.65, 15.32], [1.69, 5.78, 15.29], [0.77, 2.9, 15.28], [5.85, 1.4, 15.25], [-0.42, 7.94, 15.32], [-2.52, 10.12, 15.27], [7.93, 5.54, 16.53], [5.82, 7.72, 16.51], [5.01, 4.8, 16.47], [3.74, 9.89, 16.52], [2.91, 6.99, 16.51], [2.09, 4.1, 16.44], [7.09, 2.63, 16.48], [0.82, 9.16, 16.5], [0.0, 6.28, 16.5], [-0.86, 3.38, 16.49], [4.17, 1.91, 16.44], [-2.1, 8.44, 16.49], [1.23, 1.21, 16.46], [5.42, 8.93, 10.65]], "top_of_the_easiest_route_A": [[5.29, 10.16, 20.67], [9.23, 3.09, 20.64], [7.95, 5.56, 20.82], [6.76, 7.88, 20.67], [-2.85, 10.26, 20.67], [1.11, 3.15, 20.68], [-0.32, 5.43, 20.66], [-1.41, 7.91, 20.64], [-0.14, 10.37, 20.66], [3.84, 3.27, 20.67], [2.39, 5.57, 20.67], [1.18, 7.92, 20.71], [2.51, 10.25, 20.71], [6.53, 3.37, 20.66], [5.17, 5.69, 20.64], [3.86, 7.93, 20.71], [-1.74, 6.81, 17.89], [-3.87, 8.96, 17.81], [6.26, 5.95, 17.87], [-0.41, 1.74, 17.83], [4.16, 8.18, 17.8], [3.39, 5.27, 17.8], [8.43, 3.88, 17.87], [7.55, 0.94, 17.8], [1.25, 7.51, 17.8], [0.48, 4.67, 17.81], [5.47, 3.04, 17.79], [-0.9, 9.64, 17.83], [2.5, 2.42, 17.76], [-3.46, 7.29, 18.78], [5.38, 9.48, 18.75], [4.62, 6.47, 18.8], [8.8, 2.2, 18.81], [2.51, 8.69, 18.97], [1.76, 5.81, 18.75], [6.7, 4.22, 18.77], [5.82, 1.37, 18.75], [-0.46, 7.97, 18.8], [-1.16, 5.14, 18.77], [3.79, 3.55, 18.68], [-2.59, 10.16, 18.69], [0.88, 2.96, 18.69], [-4.27, 8.38, 1.1], [-0.23, 1.28, 1.11], [-1.61, 3.62, 1.14], [-2.9, 6.04, 1.15], [-1.57, 8.38, 1.11], [2.49, 1.31, 1.09], [1.1, 3.63, 1.1], [-0.2, 5.99, 1.1], [1.12, 8.38, 1.13], [5.18, 1.34, 1.1], [3.82, 3.67, 1.11], [2.48, 6.0, 1.13], [3.86, 8.37, 1.13], [7.88, 1.3, 1.1], [6.52, 3.69, 1.15], [5.21, 6.05, 1.1], [-2.96, 7.57, 3.34], [1.11, 0.51, 3.33], [-0.26, 2.86, 3.33], [-1.59, 5.2, 3.35], [-0.23, 7.56, 3.31], [3.83, 0.49, 3.31], [2.47, 2.85, 3.35], [1.14, 5.21, 3.33], [2.49, 7.57, 3.32], [6.55, 0.5, 3.31], [5.2, 2.84, 3.34], [3.86, 5.22, 3.31], [5.21, 7.57, 3.3], [9.27, 0.5, 3.31], [7.91, 2.85, 3.33], [6.56, 5.2, 3.35], [-1.6, 6.75, 5.54], [-2.98, 9.11, 5.54], [1.12, 2.06, 5.55], [-0.22, 4.41, 5.54], [1.12, 6.76, 5.53], [-0.27, 9.09, 5.53], [3.83, 2.04, 5.54], [2.5, 4.4, 5.53], [3.85, 6.75, 5.52], [2.47, 9.12, 5.55], [6.55, 2.03, 5.56], [5.22, 4.39, 5.56], [6.56, 6.75, 5.54], [5.19, 9.11, 5.53], [9.27, 2.05, 5.56], [7.93, 4.39, 5.56], [-0.24, 5.97, 7.74], [-1.7, 8.3, 7.76], [2.41, 1.26, 7.78], [1.18, 3.64, 7.77], [2.55, 5.92, 7.69], [1.15, 8.31, 7.75], [5.09, 1.18, 7.73], [3.83, 3.56, 7.75], [5.21, 5.88, 7.78], [3.87, 8.3, 7.7], [7.93, 1.23, 7.78], [6.57, 3.5, 7.81], [-2.97, 5.91, 7.78], [-4.38, 8.3, 7.76], [-0.25, 1.27, 7.76], [-1.53, 3.6, 7.77], [1.31, 5.48, 9.92], [-0.39, 7.68, 9.94], [3.54, 0.47, 9.92], [3.89, 4.81, 9.93], [2.66, 8.94, 9.93], [5.88, 1.87, 9.98], [6.6, 4.98, 9.94], [4.97, 7.34, 9.94], [-4.66, 9.75, 9.96], [8.26, 2.75, 9.98], [-1.5, 5.17, 9.93], [-3.16, 7.45, 9.94], [0.04, 2.87, 9.92], [8.77, 2.24, 11.83], [6.68, 4.51, 11.88], [5.9, 1.5, 11.89], [4.57, 6.69, 11.8], [3.77, 3.8, 11.68], [3.0, 0.81, 11.8], [2.54, 8.79, 11.88], [1.67, 5.9, 11.87], [0.79, 2.98, 11.77], [5.46, 9.54, 11.8], [-0.38, 8.04, 11.89], [-1.29, 5.14, 11.91], [-3.31, 7.35, 11.91], [-0.85, 3.44, 12.8], [7.94, 5.67, 12.83], [7.1, 2.79, 12.74], [5.87, 7.86, 12.77], [4.99, 5.01, 12.72], [4.2, 2.13, 12.61], [3.79, 10.0, 12.81], [2.92, 7.11, 12.86], [2.06, 4.18, 12.65], [1.31, 1.29, 12.7], [0.88, 9.26, 12.84], [-0.0, 6.34, 12.77], [-2.03, 8.55, 12.8], [8.36, 3.92, 14.13], [6.27, 6.11, 14.13], [5.44, 3.2, 14.08], [4.2, 8.28, 14.11], [3.36, 5.38, 14.07], [2.53, 2.49, 14.04], [7.54, 1.03, 14.12], [1.26, 7.54, 14.13], [0.42, 4.65, 14.11], [-0.41, 1.76, 14.1], [-0.83, 9.71, 14.12], [-1.67, 6.82, 14.15], [-3.76, 9.01, 14.1], [-1.25, 5.13, 15.34], [-3.36, 7.3, 15.33], [6.69, 4.38, 15.31], [5.42, 9.5, 15.29], [4.62, 6.6, 15.31], [3.78, 3.69, 15.22], [8.75, 2.21, 15.32], [2.53, 8.74, 15.33], [1.72, 5.85, 15.29], [0.83, 2.95, 15.26], [5.85, 1.45, 15.29], [-0.38, 7.98, 15.33], [-2.49, 10.18, 15.26], [7.94, 5.58, 16.53], [5.84, 7.77, 16.5], [5.03, 4.86, 16.47], [3.76, 9.94, 16.52], [2.94, 7.04, 16.51], [2.11, 4.14, 16.44], [7.12, 2.67, 16.49], [0.84, 9.2, 16.51], [0.02, 6.31, 16.51], [-0.83, 3.42, 16.49], [4.18, 1.95, 16.44], [-2.1, 8.49, 16.49], [1.25, 1.26, 16.45], [1.54, 7.44, 9.58]]}, "run_times": ["search for forms and paths on the learned potential PET-MAD, 20 runs (108 to 185 atoms): 2 to 4,136 s each on 8 vCPUs (AMD EPYC, Intel Xeon).", "search for forms and paths on the learned potential PET-MAD, 2 runs (184 to 185 atoms): 3 to 7,859 s each on 16 vCPUs (AMD EPYC, Intel Xeon).", "r²SCAN relaxations of forms, paths and saddles in the DFT code, 68 runs (184 to 185 atoms): 239 to 4,965 s each on 16 vCPUs (AMD EPYC, AMD EPYC 9755, Intel Xeon, Intel Xeon 6975P-C, Intel Xeon Platinum 8259CL, Intel Xeon Platinum 8375C, Intel Xeon Platinum 8488C).", "r²SCAN single point, with a search for lower electronic states, in the DFT code, 15 runs (184 to 185 atoms): 54 to 75 s each on one H100.", "PBEsol stresses of the perfect crystal, for its lattice, in the DFT code (1 atoms): 5 s on 16 vCPUs (AMD EPYC).", "PBEsol single point, with a search for lower electronic states, in the DFT code, 7 runs (108 to 185 atoms): 22 to 38 s each on one H100.", "RPBE stresses of the perfect crystal, for its lattice, in the DFT code (1 atoms): 5 s on 16 vCPUs (AMD EPYC).", "RPBE single point, with a search for lower electronic states, in the DFT code, 7 runs (108 to 185 atoms): 29 to 37 s each on one H100.", "r²SCAN single point, with a search for lower electronic states, in the DFT code, 2 runs (108 to 184 atoms): 49 to 69 s each on one H200.", "PBEsol single point, with a search for lower electronic states, in the DFT code, 2 runs (108 to 184 atoms): 20 to 37 s each on one H200.", "RPBE single point, with a search for lower electronic states, in the DFT code, 2 runs (108 to 184 atoms): 27 to 37 s each on one H200.", "r²SCAN relaxations of forms, paths and saddles in the DFT code, 4 runs (108 to 109 atoms): 224 to 365 s each on 8 vCPUs (AMD EPYC).", "r²SCAN single point, with a search for lower electronic states, in the DFT code, 4 runs (108 to 109 atoms): 472 to 705 s each on 16 vCPUs (AMD EPYC 9755, Intel Xeon 6975P-C)."]}